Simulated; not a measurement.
{"formula": "YbPd2Al3", "space_group": "P6/mmm", "property": "barrier to an atom's migration", "of": {"atom": "Al", "mechanism": "vacancy", "path": "the easiest that leads in all three directions"}, "method": {"name": "r²SCAN in a supercell, on paths from nudged elastic bands in the learned potential PET-OMat", "program": "The DFT code, with UPET 0.3.1 and ASE 3.30 for the paths", "known_error": "For vacancies in eight pure metals in our tests, plain r²SCAN missed measured barriers by 0.12 eV on average."}, "notes": ["The barrier is the least energy, above the lowest form of one isolated vacancy, at which the hops that were found join into one network in three directions. The energy to make the vacancy, its binding to other defects, and zero-point motion are left out.", "The supercell has 72 atoms and repeats every 10.2 Å, with the crystal's lattice held. The vacancy is neutral, since the crystal is a metal.", "The potential's own figures come from structures that the learned potential PET-OMat relaxed and DFT didn't. The potential was trained on PBE.", "Only hops between Al's own sites were tried, though in an alloy a path through another element's may be lower.", "An element's sites are numbered in the order in which the structure lists them.", "The search follows a limited number of forms and hops, and can miss a lower path.", "Fixed settings of the search for hops, unless a run says otherwise: BFGS relaxes the defect's forms to 0.015 eV/Å or for 150 steps, whichever comes first. Each hop is first relaxed halfway along, in up to 5 of the roomiest ways past the atoms in between. Only hops that may bear on a barrier, and a few more, get a band, by one of those ways. Another way gets one only if its middle lies below that band's top, so a lower way can be missed. A band starts with 5 to 9 images between its ends, and has springs of 1 eV/Å² and the improved tangent. FIRE moves it to 0.3 eV/Å or for 25 steps, and then, with its top image climbing and looser limits for the others, to 0.04 eV/Å or for 80 steps. A band that passes a resting place is split there. A top image that hasn't settled is then moved on its own, by BFGS. A hop is given up if its ends relax to other places, if over 0.12 eV/Å is left on its top image, or if an atom jumps over 2.2 Å between images. In a larger cell BFGS relaxes each form and saddle to 0.01 eV/Å or for 110 steps, with a saddle kept from moving along its unstable mode, or along its band if none is found. It counts as lost there if its fastest atom's distance to one of its 4 nearest neighbours changes by over 0.3 Å. Any band still running 120 minutes into the search is stopped, and so is any relaxation at 180 minutes.", "Fixed settings of the denser bands in PET-OMat: up to 12 hops that still have no saddle, and may decide the easiest path or the barrier that was asked for, get such bands from two starts, and keep the lower. Those have 7 to 35 images between their ends, whatever number the run has set, and springs of 5 eV/Å². FIRE moves them whole for up to 250 steps, and only then do their top images climb, by BFGS. They are given up 220 minutes into the search, and in this potential the search's other two limits on time are 180 minutes longer than usual.", "Fixed settings of DFT's correction of a hop: it takes up to 10 quasi-Newton steps, which start from the potential's force constants and move no atom over 0.2 Å. They end once the next is predicted to change the energy by under 0.02 eV, or 0.06 after the last that is allowed, and that change is added. A saddle whose first forces reach 0.15 eV/Å (rms) is also tested by a step off it, if any step is left.", "The values leave out spin–orbit coupling.", "The remaining notes are on the crystal's structure and ground state.", "r²SCAN binds trivalent Yb too weakly, by about 0.6 eV for each Yb atom beyond its usual error, and divalent YbCl₂ by 0.4, in our tests against measurement. It also puts Yb's filled 4f levels too high, which narrows the gap of a compound of divalent Yb or closes it."], "caution": "Some of these results are doubtful; see the notes after them.", "structure": {"cell": {"a": 9.295, "c": 4.237}, "sites": [["Yb", "1a", 0, 0, 0], ["Yb", "2d", "1/3", "2/3", 0.5], ["Pd", "6l", 0.184, 0.368, 0], ["Al", "3f", 0.5, 0, 0], ["Al", "6k", 0.3042, 0, 0.5]], "relaxed_in": "r²SCAN", "starting_structure": "a measured one from the Crystallography Open Database"}, "values": {"barrier_in_all_three_directions_eV": 0.91, "hops_calculated_in_DFT": [{"between": "Al2 and Al2", "length_Å": 2.83, "direction": "along a", "saddle_above_the_lowest_form_eV": 0.81}, {"between": "Al2 and Al1", "length_Å": 2.79, "direction": "in the ac plane", "saddle_above_the_lowest_form_eV": 0.91}], "energy_above_the_lowest_form_eV": {"Al2": 0.0, "Al1": 0.2}, "neighbours_of_the_moving_atom": {"at_the_limiting_saddle": "2 Pd at 2.44 Å and 2 Al at 2.68 to 2.94 Å", "nearest_other_atom_there": "Yb at 3.02 Å", "nearest_Pd_there_had_they_not_moved": "2.39 Å", "nearest_Pd_when_it_is_on_its_lattice_site": "4 at 2.56 Å"}, "by_the_learned_potential_alone": {"barrier_in_all_three_directions_without_size_correction_eV": 0.71, "energies_along_the_limiting_hop_without_size_correction_eV": [0.0, 0.17, 0.49, 0.71, 0.59, 0.31, 0.15], "limiting_hop_bows_by_Å": 0.3}}, "ground_state": {"method": "r²SCAN", "program": "dft", "energy_above_hull_meV_per_atom": 0, "magnetic_order": "antiferromagnetic", "kind_of_order_is_decided_in_this_method": false}, "notes_on_the_results": {"notes": ["As the potential relaxes it in this supercell, without DFT, the vacancy is lowest at Al2. It is 0.15 eV higher at Al1.", "The barrier isn't corrected for the strain between the defect and its periodic copies, which is often worth 0.1 eV. The potential's correction, from a cell of 288 atoms (16.9 Å), wasn't applied, since the potential misses r²SCAN's energy for a form or saddle here by over 0.2 eV. The potential's own barrier is about the same in both cells, at 0.71 and 0.70 eV.", "The supercell's net moment is 0.0 μB with the vacancy at rest, and 0.0 at the saddle. Each was started from one pattern of spins, and other states of the spins or orbitals, which weren't searched, could shift the barrier.", "On the potential's vacancy and saddle, r²SCAN found forces of 0.05 eV/Å (rms). Relaxing them in r²SCAN moved atoms by up to 0.11 Å. That took 1 step for the vacancy and 1 step for the saddle.", "Of 3 candidate hops, the potential has a finished band for 2. Those with no finished band include one from Al2 to Al2, of 3.64 Å along a, whose roughly relaxed middle lies at 2.23 eV.", "The easiest path, which crosses the crystal along c, takes 0.90 eV with a size correction, by a calculation that rests partly on structures which only the potential relaxed.", "PET-OMat takes no spins as input, and learned mostly from parallel ones. PET-OMat learned Yb at one fixed valence.", "In the supercell the potential has 0.71 eV for the saddle that limits its own easiest path, and on the same structures, with no atom moved, a second potential, MACE-MPA-0, has 0.73 eV.", "The remaining notes are on the crystal's structure and ground state.", "The magnetic order is undecided, since the lowest states are too close to rank with confidence. DFT often gives a metal weak moments that the real one lacks, so this one's may not be real.", "Spin–orbit coupling takes the ground state's density of states at the Fermi level from 1.04 to 1.70 per eV per atom. So large a change may come from a sharp peak, and is then unreliable.", "Spin–orbit coupling takes the ground state's largest spin moment from 0.29 to 0.20 μB."]}, "run_times": {"this_property": ["The learned potential PET-OMat, relaxations and nudged elastic bands for a vacancy's hops, then single points of the smaller cell in MACE-MPA-0 (71 atoms, at least 2 paths, minima and saddles relaxed again with 287 atoms): 2.2 min on 16 vCPUs (AMD EPYC).", "The learned potential PET-OMat, finite-difference Hessian to precondition DFT's steps, 4 runs (71 atoms): 45 to 63 s each on 4 vCPUs (AMD EPYC), summing to 3.5 min.", "r²SCAN single point, 8 runs (71 atoms, 48 k-points, spin-polarised): 4.8 to 20 min each on 16 vCPUs, summing to 94 min.", "Together these used 26 vCPU-hours."]}}